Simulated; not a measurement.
{"formula": "CuZnP2O7", "space_group": "P-1", "property": "effective masses", "method": {"name": "r²SCAN without spin–orbit coupling or phonons, as the bare bands' conductivity masses, averaged over each edge's carriers at 300 K", "program": "The DFT code and BoltzTraP2 26.3.1"}, "notes": ["A carrier's mass is the harmonic mean over directions.", "The distance to the next band is the least at one k-point, among the states within 0.1 eV of the edge.", "The moments are held in their order, which a real crystal may have lost at 300 K. Another order, even of nearly the same energy, can halve or double a heavy mass.", "Values are capped at 50 mₑ. A heavier mass is only rough, and the interpolation's noise can make it far too light.", "The remaining notes are on the crystal's structure and ground state.", "r²SCAN can choose the wrong magnetic order, or give one to a crystal that really has none."], "caution": "Some of these results are doubtful; see the notes after them.", "values": {"electron_mass_mₑ": 27, "electron_masses_by_direction_mₑ": {"at 11° from the normal to the ac plane": 12, "at 13° from a": 48, "at 10° from the normal to the ab plane": "over 50"}, "electron_density_of_states_mass_mₑ": 15, "effective_density_of_conduction_states_at_300_K_per_cm3": 1.5e+21, "distance_to_the_next_conduction_band_of_its_spin_eV": 0.02, "hole_mass_mₑ": 7.9, "hole_masses_by_direction_mₑ": {"at 4° from c": 4.1, "at 8° from [110]": 10, "at 11° from [1−10]": 26}, "hole_density_of_states_mass_mₑ": 7.1, "effective_density_of_valence_states_at_300_K_per_cm3": 4.7e+20, "distance_to_the_next_valence_band_of_its_spin_eV": 0.08}, "structure": {"cell": {"a": 5.367, "b": 6.313, "c": 7.467, "alpha": 98.64, "beta": 88.46, "gamma": 108.08}, "sites": [["Cu", "2i", 0.2231, 0.1591, 0.3219], ["Zn", "2i", 0.1741, 0.6576, 0.8542], ["P", "2i", 0.273, 0.1973, 0.8805], ["P", "2i", 0.3198, 0.6896, 0.4092], ["O", "2i", 0.1028, 0.9516, 0.8219], ["O", "2i", 0.1039, 0.3505, 0.9265], ["O", "2i", 0.145, 0.4516, 0.333], ["O", "2i", 0.1959, 0.8687, 0.3915], ["O", "2i", 0.414, 0.6969, 0.6032], ["O", "2i", 0.4154, 0.2727, 0.7006], ["O", "2i", 0.4662, 0.2153, 0.0284]], "relaxed_in": "r²SCAN", "starting_structure": "a calculated one from the Materials Project"}, "ground_state": {"method": "r²SCAN", "program": "dft", "energy_above_hull_meV_per_atom": 0, "magnetic_order": "antiferromagnetic"}, "notes_on_the_results": {"notes": ["Electrons: 11.6 mₑ at 11° from the normal to the ac plane, 47.9 at 13° from a and 270 at 10° from the normal to the ab plane, with a harmonic mean of 27.0. Their density-of-states mass, with all bands and valleys, is 15.5 mₑ. At the edge's own wavevector, the next band of its spin lies 0.10 eV higher. Among the states within 0.1 eV of the edge, that vertical distance falls to about 0.02 eV.", "The gap of these bands, 1.72 eV, is well under HSE06's, 4.16, but HSE06 can overstate the gaps of such compounds, so either may be the nearer.", "The magnetic cell is twice as large as the crystal's primitive cell. That folds the bands, so the next band can be the same one, brought from another wavevector.", "The remaining notes are on the crystal's structure and ground state.", "The crystal's relaxation moved far from the starting structure.", "Without a U, the gap in r²SCAN of a compound with moments on an open d shell can be several times too narrow."], "on_the_method": {"known_error": "We have no test on magnets or on bands as narrow as its electrons' and holes', whose masses depend strongly on the functional, and whose real carriers often hop as small polarons."}}, "run_times": {"this_property": ["r²SCAN single point with band energies, 8 runs (44 atoms, 84 k-points, spin-polarised): from 34 s (bands at 2 k-points) to 4.1 min (bands at 160 k-points) on 16 vCPUs (Intel Xeon), summing to 23 min.", "BoltzTraP2, band interpolation and Boltzmann transport (44 atoms, 16 bands, 319 irreducible k-points): 5 s on 4 vCPUs (Intel Xeon).", "Together these used 6.2 vCPU-hours."]}}